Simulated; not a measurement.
{"property": "formation energy and charge levels of a defect in a 2D semiconductor or insulator", "host": "monolayer MoTe₂ (2H)", "formula": "MoTe2", "defect": "C on a site of Mo", "symbol": "C_Mo", "series": ["Atoms on a site of Mo, in monolayer MoTe₂, with what is put in changing", "Monolayers with C on the site of a cation, with the host changing"], "method": "Plane-wave PAW DFT in our DFT code, on a free-standing monolayer that repeats only in its plane, with no symmetry and no vibrations. r²SCAN+rVV10 made 102 rough relaxations in a cell of 36 sites at one k-point, from different sites, remade bonds, random moves and net spins, and from the lowest neutral shapes among 120 relaxations in a learned potential. The search had no starts from the learned potential PET-MAD. In 3,051 other cases its starts gave a neutral form over 0.1 eV (4% of a typical gap) below the other first starts' in 1.0%, and such a form of another defect in 2.4%. That test covered only neutral states. r²SCAN+rVV10 relaxed the lowest few at each charge in the main cell of 108 sites at Γ, and HSE06, which has no dispersion here, relaxed the lowest few of those, and each charge's shape at the next. r²SCAN+rVV10 also tried HSE06's lowest. rev-vdW-DF2 relaxed only r²SCAN+rVV10's lowest, or failing that HSE06's. Each of these three functionals has its own lattice, which is held. Forces were brought under 0.025 eV/Å. The charges from −2 to +2 were tried. The screened hybrid is a single point on HSE06's structure. It is r²SCAN with a share of exact exchange that follows the sheet's calculated screening, from 5% at short range to 100% at long range. Spin–orbit coupling is only in the values that name it, which are single points with any moment along the normal. Each listed charge's lowest state in the main cell was tested by our DFT code's search for lower electronic states. A charged cell is corrected to a lone defect by our own form of the dielectric-slab correction (after Komsa and others, Phys. Rev. X 4, 031044), with r²SCAN+rVV10's static polarisabilities and the far atoms' potentials. The large cell has 243 sites.", "lab_check_and_known_error": "This kind missed its lab check for levels, sites and ionisation energies, and passed it for the type of doping. The levels were measured by tunnelling in Mo and W dichalcogenides on substrates, while these sheets are free, and are themselves uncertain by 0.1 to 0.35 eV. With spin–orbit shifts added, HSE06's one-electron levels missed 21 measured depths by 0.30 eV on average (14% of the gap, against a mark of 10%), mostly by being shallower, and ordered 87% of clearly different pairs rightly. Its charge transition levels missed 12 by 0.29 eV (15%), the screened hybrid's by 0.27 (14%), and both ordered only 55% rightly. HSE06 had the measured type of doping in 24 of 26 cases, and the site, shape or spin in 10 of 14, some of them measured on thicker crystals, and two hosts' ionisation energies missed by 3% on average. Before doubtful measurements were set aside those were 25 of 29, 10 of 15 and, for three hosts, 6%. No formation energy was checked against a measurement. In r²SCAN+rVV10, and mostly in Mo and W dichalcogenides, a cell about twice as large moved formation energies and levels by 0.02 eV on average (under 1% of the mean energy or gap), though a shallow carrier's can move by 0.2. In that functional VASP repeated 49 formation energies to 0.02 eV on average (0.7% of their mean size), and 99 levels to under 0.01 eV (0.3% of the gap). In 59 cases from across this kind, a search with three times the starts found an HSE06 state that was over 0.1 eV lower (4% of a typical gap) at 10 of 195 charges, by up to 0.85 eV, though at none in a Mo or W dichalcogenide.", "definitions": "A defect counts as named while its guests stay near their sites and no other atom leaves its own by most of a bond. Other defects of the same atoms, such as swaps, weren't searched in full. Charge transition levels are thermodynamic, between the lowest shapes and spins found at each charge, and include the weakly screened energy of charging a sheet in vacuum. Of the band gaps, only the screened hybrid's and G₀W₀'s have that energy too, so a level just beyond another method's edge (a negative depth) can be inside a free sheet's gap. The screened hybrid's depths can be a few tenths of an eV too large, as its gap is mostly wider than G₀W₀'s and lacks spin–orbit coupling. A substrate or a dielectric would narrow the gap, and make donors and acceptors shallower. A carrier spreads over the cell if its mean weight on the outer half of the atoms is over 60% of that on all. A charge that is only such a carrier isn't counted, and a method that doesn't hold a charge has no value for its levels. A defect that is positive at mid-gap acts as a donor, and one that is negative as an acceptor, while a neutral one may still be a deep trap. There two charges are given where a level lies within 0.1 eV, and a neutral defect's spread carrier counts as given up. The screening length is 2π times the in-plane polarisability. One-electron levels are Kohn–Sham eigenvalues above that method's valence band, aligned by the far atoms with no charge correction. They're among the ten bands on either side of the last filled one, less those that spread over the cell. Without spin or spin–orbit coupling each holds two electrons. HSE06's solid reservoirs have r²SCAN+rVV10's cells, which are scaled to its own minimum unless they hold layers, chains or molecules. In a limit that is rich in one of the host's elements, the monolayer sets the other's, and no further compound is considered. A method in which the monolayer is unstable against its elements has no such limits. Heights count from the bent sheet, and nearest atoms are in Å from the defect's middle, with z along the normal. Moments are Hirshfeld's. A small v is a vacancy.", "notes": ["C_Mo(+1) has opposed moments in HSE06, which favours them, so it may be a broken-symmetry stand-in for the true spin state. Its largest moment is 0.7 μB there, and 0.4 in r²SCAN+rVV10.", "C_Mo(0) has opposed moments in HSE06, which favours them, so it may be a broken-symmetry stand-in for the true spin state. Its largest moment is 0.7 μB there, and 0.0 in r²SCAN+rVV10.", "C_Mo(-1) has opposed moments in HSE06, which favours them, so it may be a broken-symmetry stand-in for the true spin state. Its largest moment is 0.7 μB there, and 0.3 in r²SCAN+rVV10.", "C_Mo(-2) has opposed moments in HSE06, which favours them, so it may be a broken-symmetry stand-in for the true spin state. Its largest moment is 0.7 μB there, and 0.0 in r²SCAN+rVV10.", "In r²SCAN+rVV10 the level to the charge +2 lies well inside the valence band, and isn't listed.", "In HSE06 the charge +1 is stable over less than 0.15 eV, which is within the method's error.", "In the screened hybrid the charge -2 isn't listed as stable, since it's the lowest only at Fermi levels where the perfect sheet itself traps carriers, or within 0.05 eV of those."], "host_values": {"lattice_constants_Å": {"HSE06": [3.512], "r²SCAN+rVV10": [3.54], "rev-vdW-DF2": [3.538]}, "bonds_in_HSE06_Å": {"Mo–Te": [2.7]}, "band_gap_eV": {"HSE06": 1.57, "screened hybrid": 1.9, "r²SCAN+rVV10": 1.17, "rev-vdW-DF2": 1.11, "r²SCAN+rVV10 with spin–orbit coupling": 1.04, "G₀W₀ from r²SCAN, on HSE06's structure": 1.67}, "valence_band_from_the_vacuum_eV": {"HSE06": -5.22, "screened hybrid": -5.4, "r²SCAN+rVV10": -5.08, "rev-vdW-DF2": -5.08, "r²SCAN+rVV10 with spin–orbit coupling": -4.95}, "static_screening_length_in_r²SCAN+rVV10_Å": 67.6, "carriers_trapped_by_the_perfect_sheet": {"about": "In the same cells and methods, the sheet with no defect was searched for a pair of holes or of electrons that traps itself, from joined atoms and broken bonds, and in HSE06 for a single carrier, from a few distortions. A positive depth means that they are lower trapped than in the band, and a negative one that the state is metastable. No barrier to trapping was calculated, and none of this was checked against a measurement.", "states": [{"carriers": "an electron", "structure_in_HSE06": "No bond is made or broken. The largest moment is 0.78 μB, on Mo.", "transition": "(0/-1)", "below_the_conduction_band_eV": {"HSE06": -0.06, "screened hybrid": 0.02}}, {"carriers": "two electrons", "structure_in_HSE06": "No bond is made or broken. The largest moment is 0.80 μB, on Mo.", "transition": "(0/-2)", "below_the_conduction_band_eV": {"HSE06": -0.33, "screened hybrid": -0.24}}]}, "formation_energy_eV_per_formula_unit": {"HSE06": -1.0, "r²SCAN+rVV10": -0.66, "rev-vdW-DF2": -0.53}}, "formation_energy_when_neutral_eV": {"from graphite and bcc Mo": {"HSE06": 5.75, "r²SCAN+rVV10": 5.52, "rev-vdW-DF2": 5.28, "r²SCAN+rVV10 in the large cell": 5.52}, "on the two limits": "They are lower bounds, since a guest's own compounds with the host's elements may form first, which can raise them by several eV.", "Mo-rich, with C from graphite": {"HSE06": 5.75, "r²SCAN+rVV10": 5.52, "rev-vdW-DF2": 5.28}, "Te-rich, with C from graphite": {"HSE06": 4.75, "r²SCAN+rVV10": 4.85, "rev-vdW-DF2": 4.75}}, "charge_with_the_Fermi_level_at_mid_gap": {"HSE06": "0", "screened hybrid": "0", "r²SCAN+rVV10": "0", "rev-vdW-DF2": "0"}, "charges_stable_within_the_gap": {"HSE06": [1, 0, -1], "screened hybrid": [1, 0, -1]}, "charge_transition_levels": [{"transition": "(+1/0)", "from_the_vacuum_eV": {"HSE06": -5.15, "screened hybrid": -5.06, "r²SCAN+rVV10": -5.09, "rev-vdW-DF2": -5.13, "r²SCAN+rVV10 with spin–orbit coupling": -5.05, "r²SCAN+rVV10 in the large cell": -5.1}, "above_the_valence_band_eV": {"HSE06": 0.07, "screened hybrid": 0.33, "r²SCAN+rVV10": -0.01, "rev-vdW-DF2": -0.05, "r²SCAN+rVV10 with spin–orbit coupling": -0.11, "r²SCAN+rVV10 in the large cell": -0.03}, "below_the_conduction_band_eV": {"HSE06": 1.5, "screened hybrid": 1.57, "r²SCAN+rVV10": 1.19, "rev-vdW-DF2": 1.16, "r²SCAN+rVV10 with spin–orbit coupling": 1.15, "r²SCAN+rVV10 in the large cell": 1.2}}, {"transition": "(0/-1)", "from_the_vacuum_eV": {"HSE06": -4.29, "screened hybrid": -4.27, "r²SCAN+rVV10": -4.31, "rev-vdW-DF2": -4.31, "r²SCAN+rVV10 with spin–orbit coupling": -4.29, "r²SCAN+rVV10 in the large cell": -4.32}, "above_the_valence_band_eV": {"HSE06": 0.93, "screened hybrid": 1.13, "r²SCAN+rVV10": 0.76, "rev-vdW-DF2": 0.77, "r²SCAN+rVV10 with spin–orbit coupling": 0.65, "r²SCAN+rVV10 in the large cell": 0.76}, "below_the_conduction_band_eV": {"HSE06": 0.64, "screened hybrid": 0.78, "r²SCAN+rVV10": 0.41, "rev-vdW-DF2": 0.34, "r²SCAN+rVV10 with spin–orbit coupling": 0.39, "r²SCAN+rVV10 in the large cell": 0.42}}, {"transition": "(-1/-2)", "from_the_vacuum_eV": {"HSE06": -3.6, "screened hybrid": -3.54, "r²SCAN+rVV10": -3.59, "rev-vdW-DF2": -3.66, "r²SCAN+rVV10 with spin–orbit coupling": -3.57, "r²SCAN+rVV10 in the large cell": -3.62}, "above_the_valence_band_eV": {"HSE06": 1.62, "screened hybrid": 1.86, "r²SCAN+rVV10": 1.49, "rev-vdW-DF2": 1.42, "r²SCAN+rVV10 with spin–orbit coupling": 1.37, "r²SCAN+rVV10 in the large cell": 1.46}, "below_the_conduction_band_eV": {"HSE06": -0.05, "screened hybrid": 0.05, "r²SCAN+rVV10": -0.31, "rev-vdW-DF2": -0.31, "r²SCAN+rVV10 with spin–orbit coupling": -0.33, "r²SCAN+rVV10 in the large cell": -0.28}, "notes_on_the_results": {"caution": ["In HSE06 and the screened hybrid the perfect sheet's own level for trapped electrons is deeper than this one or within 0.2 eV of it, so in this step the defect holds them little better, if at all."]}}], "agreement_of_the_methods": "HSE06, r²SCAN+rVV10 and rev-vdW-DF2 agree on the sign of the formation energy from the elements, and span 0.47 eV, or 8% of the largest. HSE06, screened hybrid, r²SCAN+rVV10 and rev-vdW-DF2 agree on its charge at mid-gap. From the vacuum, the 4 functionals' (+1/0) levels span 0.09 eV, or 6% of HSE06's gap. From the vacuum, the 4 functionals' (0/-1) levels span 0.04 eV, or 3% of HSE06's gap. From the vacuum, the 4 functionals' (-1/-2) levels span 0.12 eV, or 8% of HSE06's gap.", "states": [{"charge": 1, "method": "HSE06", "net_spin_μB": 1, "structure": "One Te lies 0.87 Å inwards and 0.75 Å sideways from a site of Te, with 1 C at 2.18 Å, 2 Mo at 2.75 and 2.77 Å and 3 Te at 3.07, 3.15 and 3.18 Å. One C lies 1.02 Å along the normal and 0.23 Å sideways from a site of Mo, with 4 Te at 2.18 Å. From it, that site's other neighbours are 2 Te at 3.67 Å. Those two sites are 2.70 Å apart.", "largest_moments_μB": ["Mo 0.70", "Mo 0.52", "Mo -0.41", "Te 0.24", "Mo -0.21", "Mo -0.20", "Mo 0.10"], "Bader_charges_e": ["Te +0.22", "C -1.08"], "one_electron_levels_in_the_gap_eV": {"HSE06": ["0.75: up, empty, 64% on Mo, 35% on Te", "1.41: up, empty, 69% on Mo, 30% on Te", "0.04 (×2): down, filled, 54% on Mo, 45% on Te", "0.63: down, empty, 64% on Mo, 34% on Te", "0.82: down, empty, 57% on Te, 42% on Mo", "1.48: down, empty, 74% on Mo, 25% on Te"], "r²SCAN+rVV10 with spin–orbit coupling": ["0.22: empty", "0.33: empty", "0.39: empty", "0.97: empty"]}, "charge_correction_eV": 0.65, "nearest_atoms": ["Te 0.46 -0.25 0.89", "C -0.46 0.25 -1.02", "Te -0.60 2.34 -1.62", "Te 1.21 -0.70 -2.06", "Te -2.35 -0.66 -1.62", "Mo 2.90 0.43 -0.17", "Mo 1.10 -2.73 -0.16", "Te -0.58 2.57 1.83", "Te -2.52 -0.78 1.83", "Te 2.82 -3.62 1.72", "Te 4.54 -0.62 1.70", "Te -0.61 -3.68 1.76", "Te 2.88 2.37 1.75", "Mo -2.42 3.47 0.11", "Mo -4.22 0.36 0.11", "Mo 1.21 3.52 0.01", "Mo -2.47 -2.81 0.03", "Te -0.72 -3.73 -1.85", "Te 2.88 2.49 -1.87"], "next_states_found": [{"higher_by_eV": {"HSE06": 0.1}, "net_spin_μB": 3, "structure": "One C lies 0.94 Å along the normal and 0.29 Å sideways from a site of Mo, with 4 Te at 2.18 and 2.20 (×3) Å. From it, that site's other neighbours are 2 Te at 3.66 Å. Of the host's atoms, these have drawn together: Te–Te from 3.57 to 3.12 Å."}]}, {"charge": 0, "method": "HSE06", "net_spin_μB": 0, "structure": "One Te lies 0.86 Å inwards and 0.74 Å sideways from a site of Te, with 1 C at 2.18 Å, 2 Mo at 2.75 Å and 3 Te at 3.07 and 3.18 (×2) Å. One C lies 1.00 Å along the normal and 0.23 Å sideways from a site of Mo, with 4 Te at 2.18 Å. From it, that site's other neighbours are 2 Te at 3.66 Å. Those two sites are 2.71 Å apart.", "largest_moments_μB": ["Mo 0.66", "Mo -0.65", "Mo -0.45", "Mo 0.45", "Mo -0.44", "Mo 0.44", "Te -0.29"], "Bader_charges_e": ["Te +0.20", "C -1.07"], "one_electron_levels_in_the_gap_eV": {"HSE06": ["0.09: up, filled, 73% on Mo, 27% on Te", "0.91: up, empty, 53% on Te, 46% on Mo", "0.09: down, filled, 73% on Mo, 27% on Te", "0.91: down, empty, 53% on Te, 46% on Mo"], "r²SCAN+rVV10 with spin–orbit coupling": ["0.09 (×2): filled", "0.49 (×2): empty"]}, "nearest_atoms": ["Te 0.46 -0.27 0.90", "C -0.46 0.27 -1.00", "Te -0.61 2.35 -1.61", "Te -2.34 -0.65 -1.61", "Te 1.20 -0.69 -2.06", "Mo 2.90 0.41 -0.17", "Mo 1.09 -2.72 -0.17", "Te -0.59 2.58 1.83", "Te -2.53 -0.78 1.83", "Te 2.82 -3.62 1.71", "Te 4.54 -0.63 1.71", "Te 2.87 2.37 1.75", "Te -0.61 -3.67 1.75", "Mo -4.24 0.34 0.11", "Mo -2.41 3.50 0.11", "Mo 1.19 3.55 0.02", "Mo -2.48 -2.81 0.02", "Te 2.87 2.49 -1.85", "Te -0.72 -3.73 -1.85"], "next_states_found": [{"higher_by_eV": {"HSE06": 0.05}, "net_spin_μB": 0, "structure": "One Te lies 0.91 Å inwards and 0.86 Å sideways from a site of Te, with 1 C at 2.16 Å, 2 Mo at 2.76 Å and 3 Te at 3.04 and 3.08 (×2) Å. One C lies 1.06 Å along the normal and 0.15 Å sideways from a site of Mo, with 4 Te at 2.16 (×3) and 2.18 Å. From it, that site's other neighbours are 2 Te at 3.66 Å. Those two sites are 2.71 Å apart."}, {"higher_by_eV": {"HSE06": 0.08}, "net_spin_μB": 2, "structure": "One C lies 0.96 Å along the normal and 0.28 Å sideways from a site of Mo, with 4 Te at 2.18 (×3) and 2.20 Å. From it, that site's other neighbours are 2 Te at 3.62 Å. Of the host's atoms, these have drawn together: Te–Te from 3.57 to 3.10 Å. Its moments are opposed (a broken-symmetry state), so this isn't a true gap between multiplets."}]}, {"charge": -1, "method": "HSE06", "net_spin_μB": 1, "structure": "One Te lies 0.81 Å inwards and 0.73 Å sideways from a site of Te, with 1 C at 2.18 Å, 2 Mo at 2.77 Å and 3 Te at 3.10 and 3.17 (×2) Å. One C lies 0.96 Å along the normal and 0.24 Å sideways from a site of Mo, with 4 Te at 2.17 Å. From it, that site's other neighbours are 2 Te at 3.65 Å. Those two sites are 2.71 Å apart.", "largest_moments_μB": ["Mo 0.69", "Mo 0.69", "Mo -0.59", "Mo -0.59", "Mo 0.26", "Mo 0.23", "Te 0.13"], "Bader_charges_e": ["Te +0.23", "C -1.07"], "one_electron_levels_in_the_gap_eV": {"HSE06": ["0.02: up, filled, 51% on Te, 48% on Mo", "0.14: up, filled, 55% on Mo, 45% on Te", "0.37: up, filled, 53% on Mo, 46% on Te", "0.11: down, filled, 52% on Mo, 47% on Te", "0.16: down, filled, 67% on Mo, 32% on Te", "0.41: down, filled, 55% on Te, 44% on Mo", "1.08: down, empty, 51% on Te, 48% on Mo"], "r²SCAN+rVV10 with spin–orbit coupling": ["0.02: filled", "0.07: filled", "0.16: filled", "0.27: filled", "0.31: filled", "0.66: empty"]}, "charge_correction_eV": 0.63, "nearest_atoms": ["Te 0.46 -0.26 0.96", "C -0.46 0.26 -0.95", "Te -0.62 2.34 -1.57", "Te 1.18 -0.68 -2.03", "Te -2.34 -0.63 -1.57", "Mo 1.11 -2.71 -0.16", "Mo 2.91 0.40 -0.16", "Te -2.54 -0.77 1.86", "Te -0.61 2.58 1.86", "Te 2.82 -3.62 1.71", "Te 4.54 -0.63 1.71", "Te 2.85 2.36 1.74", "Te -0.62 -3.65 1.74", "Mo -2.45 3.49 0.11", "Mo -4.24 0.38 0.11", "Mo 1.18 3.57 0.02", "Mo -2.50 -2.81 0.02", "Te 2.85 2.48 -1.84", "Te -0.73 -3.71 -1.84"]}, {"charge": -2, "method": "HSE06", "net_spin_μB": 0, "structure": "One C lies 0.88 Å along the normal and 0.28 Å sideways from a site of Mo, with 4 Te at 2.18 (×3) and 2.21 Å. From it, that site's other neighbours are 2 Te at 3.64 Å. Of the host's atoms, these have drawn together: Te–Te from 3.57 to 3.13 Å.", "largest_moments_μB": ["Mo 0.66", "Mo 0.65", "Mo -0.63", "Mo 0.62", "Mo -0.60", "Mo -0.59", "Mo -0.16"], "Bader_charges_e": ["C -1.05"], "one_electron_levels_in_the_gap_eV": {"HSE06": ["0.08: up, filled, 59% on Mo, 40% on Te", "0.14: up, filled, 69% on Mo, 30% on Te", "0.31: up, filled, 65% on Te, 34% on Mo", "0.50: up, filled, 50% on Te, 49% on Mo", "0.12: down, filled, 55% on Mo, 44% on Te", "0.16: down, filled, 65% on Mo, 35% on Te", "0.45: down, filled, 55% on Te, 44% on Mo", "0.60: down, filled, 56% on Te, 43% on Mo"], "r²SCAN+rVV10 with spin–orbit coupling": ["0.08 (×2): filled", "0.12 (×2): filled", "0.37 (×2): filled", "0.50 (×2): filled"]}, "charge_correction_eV": 2.59, "nearest_atoms": ["C 0.00 0.00 -0.85", "Te 0.98 -0.56 1.05", "Te 1.59 -0.92 -2.00", "Te -1.89 -0.87 -1.50", "Te -0.20 2.07 -1.50", "Te -0.20 2.36 1.91", "Te -2.14 -1.00 1.91", "Mo 1.58 -2.97 -0.16", "Mo 3.36 0.12 -0.16", "Mo -2.02 3.30 0.11", "Mo -3.87 0.10 0.11", "Mo 1.59 3.34 0.05", "Mo -2.10 -3.05 0.05", "Te 3.26 2.23 -1.81", "Te -0.30 -3.94 -1.81"]}], "lowest_neutral_shapes_of_the_search": [{"method": "r²SCAN+rVV10, roughly, in the small cell", "above_the_lowest_eV": 0.0, "net_spin_μB": 0, "structure": "One Te lies 0.86 Å inwards and 0.83 Å sideways from a site of Te, with 1 C at 2.19 Å, 2 Mo at 2.76 and 2.78 Å and 3 Te at 3.08, 3.10 and 3.12 Å. One C lies 1.03 Å along the normal and 0.19 Å sideways from a site of Mo, with 4 Te at 2.17 (×2) and 2.20 (×2) Å. From it, that site's other neighbours are 2 Te at 3.65 and 3.68 Å. Those two sites are 2.72 Å apart."}, {"method": "r²SCAN+rVV10, roughly, in the small cell", "above_the_lowest_eV": 0.3, "net_spin_μB": 0, "structure": "One C lies 0.45 Å from the sheet's middle plane, in a hollow, with 3 Te at 2.12 and 2.17 (×2) Å and 1 Mo at 2.25 Å. A site of Mo is empty, and around it Te–Te is 3.19, 3.29, 3.32, 3.46 (×3), 3.57, 3.59 and 3.88 Å, against 3.54 and 3.59 Å in the perfect sheet."}, {"method": "r²SCAN+rVV10, roughly, in the small cell", "above_the_lowest_eV": 0.36, "net_spin_μB": 0, "structure": "One C lies 0.84 Å along the normal and 0.34 Å sideways from a site of Mo, with 4 Te at 2.19 (×3) and 2.29 Å. From it, that site's other neighbours are 2 Te at 3.59 and 3.61 Å. Of the host's atoms, these have drawn together: Te–Te from 3.59 to 3.15 Å."}, {"method": "r²SCAN+rVV10, roughly, in the small cell", "above_the_lowest_eV": 0.41, "net_spin_μB": 0, "structure": "One Te lies 0.84 Å inwards and 0.70 Å sideways from a site of Te, with 1 C at 2.19 Å, 2 Mo at 2.74 and 2.76 Å and 3 Te at 3.14, 3.22 and 3.24 Å. One C lies 0.99 Å along the normal and 0.30 Å sideways from a site of Mo, with 4 Te at 2.19 (×3) and 2.23 Å. From it, that site's other neighbours are 2 Te at 3.68 and 3.70 Å. Those two sites are 2.72 Å apart."}], "run_times": ["r²SCAN+rVV10 single point in our DFT code (36 atoms): 14 s on 4 vCPUs (AMD EPYC).", "r²SCAN+rVV10 rough relaxations of the search, up to eight in turn, in our DFT code, 22 runs (36 atoms): 49 to 1,423 s each on 4 vCPUs (AMD EPYC 9755).", "relaxations with a learned potential, and not DFT (36 atoms): 2 s on one shared H100.", "r²SCAN+rVV10 single point in our DFT code, 6 runs (108 atoms): 43 to 334 s each on 16 vCPUs (AMD EPYC, AMD EPYC 9755).", "r²SCAN+rVV10 relaxation in our DFT code, 20 runs (108 atoms): 148 to 1,101 s each on 16 vCPUs (AMD EPYC 9755, Intel Xeon 6975P-C, Intel Xeon Platinum 8375C).", "HSE06 single point in our DFT code (108 atoms): 14 s on one H100.", "HSE06 relaxation in our DFT code, 8 runs (108 atoms): 13 to 46 s each on one H100.", "HSE06 search for a lower electronic state in our DFT code, 4 runs (108 atoms): 54 to 185 s each on one H100.", "r²SCAN+rVV10 search for a lower electronic state in our DFT code, 4 runs (108 atoms): 716 to 3,691 s each on 16 vCPUs (AMD EPYC 9755).", "screened hybrid single point in our DFT code (108 atoms): 31 s on one H200.", "screened hybrid single point with a search for a lower electronic state in our DFT code, 4 runs (108 atoms): 166 to 180 s each on one H100.", "rev-vdW-DF2 single point in our DFT code (108 atoms): 26 s on 16 vCPUs (AMD EPYC).", "rev-vdW-DF2 relaxation with a search for a lower electronic state in our DFT code, 4 runs (108 atoms): 102 to 516 s each on 16 vCPUs (AMD EPYC 9755, Intel Xeon 6975P-C).", "r²SCAN+rVV10 spin–orbit single point in our DFT code (108 atoms): 15 s on one H200.", "r²SCAN+rVV10 spin–orbit single point with a search for a lower electronic state in our DFT code, 4 runs (108 atoms): 27 to 75 s each on one H100.", "r²SCAN+rVV10 single point in our DFT code (243 atoms): 141 s on 32 vCPUs (AMD EPYC).", "r²SCAN+rVV10 relaxation in our DFT code, 4 runs (243 atoms): 21 to 43 s each on one H100."]}